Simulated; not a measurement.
{"series": "Crystals in I4/mmm with 2 As, 1 Ba and 2 X in the primitive cell: Hall coefficients", "what_changes": "the element X, and at times its site or the structure's type", "about": "These values are gathered from the members' own records, and the series may have further members that aren't given here. A pair of members is compared in the methods that have both. The methods disagree on it if two put it in opposite orders, each by more than any stated margin, and it's otherwise too close to tell if one is within that margin. Signs are counted likewise. A percentage is null where the mean size is within the margin. Agreement between methods doesn't show that they're right.", "quantities": [{"quantity": "the mean weak-field Hall coefficient at 295 K, for equal mean free paths, in 1e-10 m³/C", "methods_and_checks": ["Plane-wave PAW DFT, on perfect crystals at zero pressure, some of which may really be disordered, or stable only at another pressure or temperature. The main method is r²SCAN. Every method takes the main one's 0 K lattice. The transport is semiclassical, and the scattering isn't calculated: all states are assumed to have equal paths. The mean is a third of the Hall tensor's trace, and is negative for electrons. Our Hall coefficients missed their lab check, which was fixed beforehand for equal paths. In 15 nonmagnetic compounds at room temperature, two of them silicides and none an aluminide, the main method's differed from the measured ones by a median 59%, with one sign wrong, and 5 of 14 elements' signs were wrong too. For equal times the compounds' differed by 57%, with no sign wrong. With the phonons' own scattering they differed by 39%, with no sign wrong, in the 14 that gave a value. Most of the measurements are of films or were read off figures, and three doubtful ones were left out. Other studies of three of our worst misses, which we looked for only afterwards, differ from those used by up to tenfold and lie nearer to ours, so these figures may overstate our errors up to twofold."], "members": [{"member": "BaNi2As2 (I4/mmm)", "note": "In HSE06 the program warned of a possible lower state, with a gap or unpaired spins, though true metals can get that warning too. None was searched for. For a field along at least one axis, the Hall coefficient's sign depends on the scattering. In r²SCAN its bands' parts of the mean Hall coefficient for equal paths nearly cancel, so unequal scattering could change even its sign. In r²SCAN its ρλ differs 3.3-fold between directions, so a polycrystal's Hall coefficient can lie far from this mean.", "r²SCAN": -0.428, "PBEsol": -0.419, "LAK": -0.431, "HSE06": -0.341, "r²SCAN with spin–orbit coupling": -0.471}, {"member": "BaCu2As2 (I4/mmm)", "note": "In HSE06 the program warned of a possible lower state, with a gap or unpaired spins, though true metals can get that warning too. None was searched for.", "r²SCAN": 1.08, "PBEsol": 0.862, "LAK": 1.16, "HSE06": 1.27, "r²SCAN with spin–orbit coupling": 1.04}, {"member": "BaRu2As2 (I4/mmm)", "r²SCAN": 2.79, "PBEsol": 2.44, "LAK": 2.87, "HSE06": 2.06, "r²SCAN with spin–orbit coupling": 2.64}, {"member": "BaRh2As2 (I4/mmm)", "note": "In HSE06 the program warned of a possible lower state, with a gap or unpaired spins, though true metals can get that warning too. None was searched for. The mean Hall coefficient's sign depends on the scattering: r²SCAN's for equal paths is the opposite of that for equal times, and so may be wrong.", "r²SCAN": -0.729, "PBEsol": -0.695, "LAK": -0.878, "HSE06": 0.419, "r²SCAN with spin–orbit coupling": -0.596}, {"member": "BaAg2As2 (I4/mmm)", "note": "The mean Hall coefficient's sign depends on the scattering: r²SCAN's for equal paths is the opposite of that for equal times, and so may be wrong. In r²SCAN its bands' parts of the mean Hall coefficient for equal paths nearly cancel, so unequal scattering could change even its sign.", "r²SCAN": -6.7, "PBEsol": -0.473, "LAK": -7.85, "HSE06": -8.7, "r²SCAN with spin–orbit coupling": -7.32}], "agreement": {"margin": 0.05, "all methods": {"on_each_member's_sign": {"agree": 4, "disagree": 1}, "on_each_pair's_order": {"agree": 8, "disagree": 2}}, "PBEsol against r²SCAN": {"on_each_member's_sign": {"agree": 5, "disagree": 0}, "on_each_pair's_order": {"agree": 9, "disagree": 1}, "mean_difference": 1.14, "mean_absolute_difference_as_percent_of_the_mean_size": 58.3, "mean_absolute_difference_in_changes_between_members_as_percent_of_their_mean_size": 64.5}, "LAK against r²SCAN": {"on_each_member's_sign": {"agree": 5, "disagree": 0}, "on_each_pair's_order": {"agree": 10, "disagree": 0}, "mean_difference": -0.228, "mean_absolute_difference_as_percent_of_the_mean_size": 12.5, "mean_absolute_difference_in_changes_between_members_as_percent_of_their_mean_size": 12.9}, "HSE06 against r²SCAN": {"on_each_member's_sign": {"agree": 4, "disagree": 1}, "on_each_pair's_order": {"agree": 9, "disagree": 1}, "mean_difference": -0.261, "mean_absolute_difference_as_percent_of_the_mean_size": 35.4, "mean_absolute_difference_in_changes_between_members_as_percent_of_their_mean_size": 34.7}, "r²SCAN with spin–orbit coupling against r²SCAN": {"on_each_member's_sign": {"agree": 5, "disagree": 0}, "on_each_pair's_order": {"agree": 10, "disagree": 0}, "mean_difference": -0.144, "mean_absolute_difference_as_percent_of_the_mean_size": 8.4, "mean_absolute_difference_in_changes_between_members_as_percent_of_their_mean_size": 7.8}}}, {"quantity": "the mean weak-field Hall coefficient at 295 K, for equal relaxation times, in 1e-10 m³/C", "methods_and_checks": ["Plane-wave PAW DFT, on perfect crystals at zero pressure, some of which may really be disordered, or stable only at another pressure or temperature. The main method is r²SCAN. Every method takes the main one's 0 K lattice. The transport is semiclassical, and the scattering isn't calculated: all states are assumed to have equal times. The mean is a third of the Hall tensor's trace, and is negative for electrons. Our Hall coefficients missed their lab check, which was fixed beforehand for equal paths. In 15 nonmagnetic compounds at room temperature, two of them silicides and none an aluminide, the main method's differed from the measured ones by a median 59%, with one sign wrong, and 5 of 14 elements' signs were wrong too. For equal times the compounds' differed by 57%, with no sign wrong. With the phonons' own scattering they differed by 39%, with no sign wrong, in the 14 that gave a value. Most of the measurements are of films or were read off figures, and three doubtful ones were left out. Other studies of three of our worst misses, which we looked for only afterwards, differ from those used by up to tenfold and lie nearer to ours, so these figures may overstate our errors up to twofold."], "members": [{"member": "BaNi2As2 (I4/mmm)", "note": "In HSE06 the program warned of a possible lower state, with a gap or unpaired spins, though true metals can get that warning too. None was searched for. For a field along at least one axis, the Hall coefficient's sign depends on the scattering. In r²SCAN its bands' parts of the mean Hall coefficient for equal paths nearly cancel, so unequal scattering could change even its sign. In r²SCAN its ρλ differs 3.3-fold between directions, so a polycrystal's Hall coefficient can lie far from this mean.", "r²SCAN": -0.49, "PBEsol": -0.573, "LAK": -0.424, "HSE06": -0.364, "r²SCAN with spin–orbit coupling": -0.477}, {"member": "BaCu2As2 (I4/mmm)", "note": "In HSE06 the program warned of a possible lower state, with a gap or unpaired spins, though true metals can get that warning too. None was searched for.", "r²SCAN": 2.29, "PBEsol": 1.71, "LAK": 2.3, "HSE06": 2.62, "r²SCAN with spin–orbit coupling": 2.27}, {"member": "BaRu2As2 (I4/mmm)", "r²SCAN": 0.707, "PBEsol": 0.735, "LAK": 0.823, "HSE06": -0.159, "r²SCAN with spin–orbit coupling": 0.797}, {"member": "BaRh2As2 (I4/mmm)", "note": "In HSE06 the program warned of a possible lower state, with a gap or unpaired spins, though true metals can get that warning too. None was searched for. The mean Hall coefficient's sign depends on the scattering: r²SCAN's for equal paths is the opposite of that for equal times, and so may be wrong.", "r²SCAN": 0.209, "PBEsol": 0.179, "LAK": 0.094, "HSE06": 0.329, "r²SCAN with spin–orbit coupling": 0.205}, {"member": "BaAg2As2 (I4/mmm)", "note": "The mean Hall coefficient's sign depends on the scattering: r²SCAN's for equal paths is the opposite of that for equal times, and so may be wrong. In r²SCAN its bands' parts of the mean Hall coefficient for equal paths nearly cancel, so unequal scattering could change even its sign.", "r²SCAN": 9.27, "PBEsol": 9.01, "LAK": 19.2, "HSE06": 20.2, "r²SCAN with spin–orbit coupling": 8.23}], "agreement": {"margin": 0.05, "all methods": {"on_each_member's_sign": {"agree": 4, "disagree": 1}, "on_each_pair's_order": {"agree": 9, "disagree": 1}}, "PBEsol against r²SCAN": {"on_each_member's_sign": {"agree": 5, "disagree": 0}, "on_each_pair's_order": {"agree": 10, "disagree": 0}, "mean_difference": -0.185, "mean_absolute_difference_as_percent_of_the_mean_size": 7.6, "mean_absolute_difference_in_changes_between_members_as_percent_of_their_mean_size": 6.7}, "LAK against r²SCAN": {"on_each_member's_sign": {"agree": 5, "disagree": 0}, "on_each_pair's_order": {"agree": 10, "disagree": 0}, "mean_difference": 2.0, "mean_absolute_difference_as_percent_of_the_mean_size": 79.0, "mean_absolute_difference_in_changes_between_members_as_percent_of_their_mean_size": 93.5}, "HSE06 against r²SCAN": {"on_each_member's_sign": {"agree": 4, "disagree": 1}, "on_each_pair's_order": {"agree": 9, "disagree": 1}, "mean_difference": 2.13, "mean_absolute_difference_as_percent_of_the_mean_size": 95.4, "mean_absolute_difference_in_changes_between_members_as_percent_of_their_mean_size": 110.2}, "r²SCAN with spin–orbit coupling against r²SCAN": {"on_each_member's_sign": {"agree": 5, "disagree": 0}, "on_each_pair's_order": {"agree": 10, "disagree": 0}, "mean_difference": -0.192, "mean_absolute_difference_as_percent_of_the_mean_size": 9.0, "mean_absolute_difference_in_changes_between_members_as_percent_of_their_mean_size": 10.6}}}, {"quantity": "the transverse magnetoresistance at 295 K, in 10 T and for a path of 10 nm, in %", "methods_and_checks": ["Plane-wave PAW DFT, on perfect crystals at zero pressure, some of which may really be disordered, or stable only at another pressure or temperature. The main method is r²SCAN. Every method takes the main one's 0 K lattice. The transport is semiclassical, and the scattering isn't calculated: all states are assumed to have equal paths. It's a mean over three axes at right angles, and has no lab check."], "members": [{"member": "BaNi2As2 (I4/mmm)", "note": "In HSE06 the program warned of a possible lower state, with a gap or unpaired spins, though true metals can get that warning too. None was searched for.", "r²SCAN": 1.1, "PBEsol": 1.1, "LAK": 1.1, "HSE06": 1.1, "r²SCAN with spin–orbit coupling": 0.95}, {"member": "BaCu2As2 (I4/mmm)", "note": "In HSE06 the program warned of a possible lower state, with a gap or unpaired spins, though true metals can get that warning too. None was searched for.", "r²SCAN": 1.4, "PBEsol": 1.6, "LAK": 1.2, "HSE06": 1.1, "r²SCAN with spin–orbit coupling": 1.3}, {"member": "BaRu2As2 (I4/mmm)", "r²SCAN": 0.43, "PBEsol": 0.43, "LAK": 0.45, "HSE06": 0.43, "r²SCAN with spin–orbit coupling": 0.39}, {"member": "BaRh2As2 (I4/mmm)", "note": "In HSE06 the program warned of a possible lower state, with a gap or unpaired spins, though true metals can get that warning too. None was searched for. In PBEsol the program warned that the magnetoresistance hadn't converged for some directions of the field.", "r²SCAN": 0.9, "PBEsol": 0.92, "LAK": 0.91, "HSE06": 0.55, "r²SCAN with spin–orbit coupling": 0.74}, {"member": "BaAg2As2 (I4/mmm)", "r²SCAN": 2.0, "PBEsol": 2.4, "LAK": 2.1, "HSE06": 2.1, "r²SCAN with spin–orbit coupling": 1.9}], "agreement": {"margin": 0.01, "all methods": {"on_each_member's_sign": {"agree": 5, "disagree": 0}, "on_each_pair's_order": {"agree": 9, "disagree": 0, "too_close_to_tell": 1}}, "PBEsol against r²SCAN": {"on_each_member's_sign": {"agree": 5, "disagree": 0}, "on_each_pair's_order": {"agree": 10, "disagree": 0}, "mean_difference": 0.124, "mean_absolute_difference_as_percent_of_the_mean_size": 10.6, "mean_absolute_difference_in_changes_between_members_as_percent_of_their_mean_size": 27.5}, "LAK against r²SCAN": {"on_each_member's_sign": {"agree": 5, "disagree": 0}, "on_each_pair's_order": {"agree": 10, "disagree": 0}, "mean_difference": -0.014, "mean_absolute_difference_as_percent_of_the_mean_size": 5.7, "mean_absolute_difference_in_changes_between_members_as_percent_of_their_mean_size": 17.0}, "HSE06 against r²SCAN": {"on_each_member's_sign": {"agree": 5, "disagree": 0}, "on_each_pair's_order": {"agree": 9, "disagree": 0, "too_close_to_tell": 1}, "mean_difference": -0.11, "mean_absolute_difference_as_percent_of_the_mean_size": 12.9, "mean_absolute_difference_in_changes_between_members_as_percent_of_their_mean_size": 33.0}, "r²SCAN with spin–orbit coupling against r²SCAN": {"on_each_member's_sign": {"agree": 5, "disagree": 0}, "on_each_pair's_order": {"agree": 10, "disagree": 0}, "mean_difference": -0.11, "mean_absolute_difference_as_percent_of_the_mean_size": 9.4, "mean_absolute_difference_in_changes_between_members_as_percent_of_their_mean_size": 8.0}}}]}